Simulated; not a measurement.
{"formula": "NbS", "space_group": "Pnma", "property": "plasma frequency and Fermi velocity", "method": {"name": "r²SCAN", "program": "The DFT code and BoltzTraP2 26.3.1", "known_error": "In our tests on 28 metals, its plasma frequencies missed the measured ones by 13% in the median and were mostly too high, most of all in the magnets Fe and FeSn, at 1.7 and 2.6 times the measured."}, "notes": ["BoltzTraP2 interpolated the bands from 272 irreducible k-points. The sums over the Fermi surface are at 300 K, without spin–orbit coupling. The plasma frequency is Drude's, unscreened. All electrons are taken to have one mean free path λ, which isn't calculated. Correlations that make electrons heavier are left out."], "values": {"plasma_frequency_eV": 3.91, "rms_fermi_velocity_1e5_m_per_s": 3.79, "resistivity_times_mean_free_path_1e-16_ohm_m2": 13.5, "lowest_plasma_frequency_eV": 3.16, "highest_plasma_frequency_eV": 5.07, "resistivity_times_mean_free_path_along_best_axis_1e-16_ohm_m2": 8.74, "resistivity_times_mean_free_path_along_worst_axis_1e-16_ohm_m2": 18.5}, "structure": {"cell": {"a": 6.449, "b": 3.33, "c": 5.975}, "sites": [["Nb", "4c", 0.0104, 0.25, 0.1973], ["S", "4c", 0.2188, 0.25, 0.5767]], "relaxed_in": "r²SCAN", "starting_structure": "a calculated one from the Alexandria database"}, "ground_state": {"method": "r²SCAN", "program": "dft", "energy_above_hull_meV_per_atom": 45, "magnetic_order": "none"}, "notes_on_the_results": {"notes": ["The plasma frequency is 5.07 eV along b, 3.20 along c and 3.16 along a, with a root mean square of 3.91. On their own k-mesh, these sums have 0.65 states per eV and atom at the Fermi level.", "The resistivity times λ is 8.74 × 10⁻¹⁶ Ω m² along b, 18.3 along c and 18.5 along a, with a harmonic mean of 13.5."]}, "run_times": {"this_property": ["r²SCAN single point with band energies (8 atoms, 360 k-points, bands at 112 k-points): 12 s on 4 vCPUs (AMD EPYC).", "r²SCAN single point with band energies, 2 runs (8 atoms, 360 k-points): 9 s (bands at 272 k-points) and 9 s (bands at 320 k-points) on 16 vCPUs (AMD EPYC).", "BoltzTraP2, band interpolation and Boltzmann transport, 2 runs (8 atoms, 5 bands): 5 s (112 irreducible k-points) and 5 s (272 irreducible k-points) on 4 vCPUs (AMD EPYC).", "Together these used 6.3 vCPU-minutes."]}}